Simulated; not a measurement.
{"formula": "CaPt6B4", "space_group": "P-3m1", "property": "orbital make-up of the electronic states", "method": {"name": "r²SCAN, with Löwdin's projections of the states", "program": "our DFT code", "known_error": "In our tests on 61 crystals, our DFT code and VASP agreed within 0.05 eV on a centre and 1 point on a share nine times in ten, but another choice of orbitals often changes a share by 10 to 60% of itself, and typically moves a centre by 0.1 eV, or by 0.3 for an early metal's d and 0.7 for a metal's p."}, "notes": ["Our DFT code projects the states on free atoms' orbitals, made orthogonal by Löwdin's method, and our own script averages over energy, so counts and shares are approximate.", "A shell's centre is the mean energy of the middle 80% of its filled states, over all its element's atoms, and its marks are the means around their 10% and 90% points. Its count includes its share of the bonds, so a formally empty shell has one too.", "Energies are from the Fermi level, and states are counted down to −12 eV, or −17 for B 2p. A shell may have gaps between its marks, so its centre is a mean and needn't be a level. Weight in a distant band can pull a mark far out, and the centre too.", "Densities of states are of both spins, and are converged to about 5%, except beside narrow peaks and in dips. Those at the Fermi level are averaged over about 0.1 eV, so beside a steep edge they take in its tail.", "The rest of the states lies in shells that aren't named, such as most elements' outer s, or in no orbital, as between the atoms. Most metals' empty p shells aren't projected on, so their neighbours' counts and shares take in part of that weight.", "The empty d shell of Ca is projected on for the shares, and not for the counts.", "The d shell of Ca is wide enough to take in part of the neighbours' states, so its weight at the Fermi level can be too high.", "These states are calculated without spin–orbit coupling, which would split Pt 5d."], "structure": {"cell": {"a": 6.09, "c": 5.302}, "sites": [["Ca", "1a", 0, 0, 0], ["Pt", "6i", 0.4833, 0.5167, 0.2504], ["B", "2d", "1/3", "2/3", 0.5694], ["B", "2d", "1/3", "2/3", 0.9283]], "relaxed_in": "r²SCAN", "starting_structure": "a calculated one from the Materials Project"}, "values": {"filled_shells": {"Pt 5d": {"electrons_per_atom": 8.9, "centre_eV": -3.64, "lower_mark_eV": -6.7, "upper_mark_eV": -1.2}, "B 2p": {"electrons_per_atom": 2.6, "centre_eV": -4.88, "lower_mark_eV": -8.7, "upper_mark_eV": -0.8}}, "states_at_the_fermi_level_per_eV_per_atom": 0.28, "mean_states_per_eV_per_atom_in_ranges_from_the_fermi_level": {"−1.5 to 0 eV": 0.55, "−0.3 to 0 eV": 0.43, "0 to 0.3 eV": 0.25, "0 to 1.5 eV": 0.19}, "shares_at_the_fermi_level_percent": {"Pt 5d": 51, "B 2p": 35, "Ca 3d": 2, "the rest": 12}, "states_at_the_fermi_level_per_eV_per_atom_of_its_element": {"Ca 3d": 0.052, "Pt 5d": 0.26, "B 2p": 0.27}}, "ground_state": {"method": "r²SCAN", "program": "our DFT code", "energy_above_hull_meV_per_atom": 84, "magnetic_order": "none"}, "notes_on_the_results": {"notes": ["Within 1.5 eV of the Fermi level the density of states, per eV and atom and averaged over about 0.1 eV, is highest (0.86) at the lower end of that range. Within 1.5 eV of the Fermi level it is lowest (0.16) at +0.80 eV."]}, "run_times": {"this_property": ["Our DFT code, r²SCAN single point with density of states, 2 runs (11 atoms, 7×7×7 k-mesh, 13×13×13 k-mesh for the density of states): 14 to 32 s each on 16 vCPUs.", "Of these, the runs added for the analysis of the shells (methods run: r²SCAN) used 8.5 vCPU-minutes.", "Of these, the runs added for the analysis of the Fermi level (methods run: r²SCAN) used 3.7 vCPU-minutes.", "A calculation may also rest on runs that weren't added for it."]}}